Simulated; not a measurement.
{"formula": "MgIn12Sn6", "space_group": "R-3", "property": "relaxed structure and formation energy", "method": {"name": "r²SCAN", "program": "dft", "known_error": "On alloys and other crystals with few anions or none in our tests, it missed measured formation enthalpies by 0.05 eV per atom and volumes by 1.5% on average. Its competing phases and elements may have used any of our builds. Put on one zero, their energies agreed within 0.13 meV per atom in nine of ten, but about one magnetic run in fifty ended in another state."}, "notes": ["The hull is built from a list of measured and predicted phases of these elements, in the same method. Most of those were relaxed by a learned potential and then loosely by DFT, which in a few left the potential's cell as it was.", "The states at the Fermi level are averaged over about 0.1 eV.", "A label such as In1 counts that element's sites, in the structure's order.", "The formation energy is relative to hcp Mg, tetragonal In and grey Sn.", "Our list of phases has no other structure of this formula, so none was compared.", "r²SCAN puts grey tin, the reference for Sn, about 0.1 eV per atom too far below white tin, the metal (against the real difference in Mehl et al., arXiv:2010.07168). So a metal's formation energy can be about 0.1 eV too high for each Sn atom, as our fit to measured intermetallics also finds, with a wide scatter. That changes its energy above the hull only where elemental Sn is a competing phase."], "caution": "Some of these results are doubtful; see the notes after them.", "values": {"formation_energy_eV_per_atom": 0.059, "energy_above_hull_meV_per_atom": 91, "cohesive_energy_eV_per_atom": 2.58, "band_gap_eV": 0.0, "states_at_fermi_level_per_eV_per_atom": 0.46, "unenhanced_sommerfeld_coefficient_mJ_per_K2_per_mol_of_atoms": 1.09, "density_g_per_cm3": 6.76, "volume_Å3_per_atom": 27.34, "magnetic_order": "none", "formation_energy_with_spin_orbit_eV_per_atom": 0.059, "band_gap_with_spin_orbit_eV": 0.0, "states_at_fermi_level_with_spin_orbit_per_eV_per_atom": 0.46, "dimensions_of_bonding": 3, "is_polar": false, "nearest_neighbours_Å": {"In–In": 3.05, "Mg–Sn": 3.07}, "neighbours": {"Mg": "6 Sn at 3.07 Å and 6 In at 3.30 Å [cuboctahedron]", "In1": "6 In at 3.07 to 3.53 Å, 2 Sn at 3.16 and 3.19 Å and 1 Mg at 3.30 Å", "In2": "7 In at 3.05 to 3.71 Å and 2 Sn at 3.09 and 3.15 Å", "Sn": "1 Mg at 3.07 Å, 4 In at 3.09 to 3.19 Å and 2 Sn at 3.17 Å"}, "lowest_mixture_of_other_formulas": [{"formula": "In", "space_group": "Cmce", "share_of_atoms": 0.632, "formation_energy_eV_per_atom": -0.019, "lies_below_the_elements_reference": true, "structure_is_by_analogy": true}, {"formula": "Sn", "share_of_atoms": 0.289}, {"formula": "Mg2Sn", "space_group": "Fm-3m", "share_of_atoms": 0.079, "formation_energy_eV_per_atom": -0.26, "structure_is_from": "the Materials Project"}], "energy_above_that_mixture_meV_per_atom": 91}, "structure": {"cell": {"a": 14.716, "c": 8.31}, "sites": [["Mg", "3a", 0, 0, 0], ["In", "18f", 0.0413, 0.2417, 0.0273], ["In", "18f", 0.038, 0.4433, 0.1105], ["Sn", "18f", 0.0706, 0.1437, 0.7031]], "relaxed_in": "r²SCAN", "before_relaxation": {"source": "a calculated one from the Alexandria database", "space_group": "R-3", "cell": {"a": 14.08, "c": 9.374}, "sites": [["Mg", "3a", 0, 0, 0], ["In", "18f", 0.0155, 0.2353, 0.0533], ["In", "18f", 0.0679, 0.4718, 0.1108], ["Sn", "18f", 0.028, 0.1464, 0.7366]]}}, "notes_on_the_results": {"notes": ["DFT reaches this structure both by itself and after a learned potential has taken the relaxation's first steps. No distortion of lower symmetry was looked for, except any that an order of spins or orbitals brings, so the crystal may be unstable against one.", "The values with spin–orbit coupling rest on a further run, with no atom moved. All the others leave it out. The coupling's change in the states at the Fermi level is only rough, above all near a band's edge, since its tetrahedra aren't corrected for the bands' curvature.", "The crystal's relaxation moved far from the starting structure.", "No lower state came from starting with parallel or opposed spins."]}, "run_times": {"relaxation_and_ground_state": ["The learned potential PET-MAD, first guess at the structure, which DFT may not use (19 atoms): 17 s on 4 vCPUs (AMD EPYC).", "r²SCAN single point, 3 runs (19 atoms): from 22 s (4×4×4 k-mesh, light settings) to 34 s (3×3×3 k-mesh, spin-polarised) on 4 vCPUs (Intel Xeon), summing to 88 s.", "r²SCAN single point, 8 runs: from 12 s to 48 s (both of those: 19 atoms, 4×4×4 k-mesh, spin-polarised, light settings) on 16 vCPUs, summing to 3.3 min.", "r²SCAN relaxation, 5 runs (19 atoms): from 12 s (3×3×3 k-mesh, 4 steps) to 2.9 min (6×6×6 k-mesh, 11 steps) on 16 vCPUs (Intel Xeon), summing to 4.9 min.", "r²SCAN single point with band energies (19 atoms, 112 k-points, bands at 90 k-points): 27 s on 16 vCPUs (Intel Xeon).", "r²SCAN single point with density of states (19 atoms, 54 k-points, 432-point k-mesh for the density of states): 30 s on 16 vCPUs (Intel Xeon).", "r²SCAN+SOC single point with density of states (19 atoms, 54 k-points, 432-point k-mesh for the density of states): 76 s on 16 vCPUs (Intel Xeon).", "Together these used 2.9 vCPU-hours."]}}